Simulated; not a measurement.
{"formula": "PdZn2Al6", "space_group": "Immm", "property": "optical response and colour of a metal", "method": {"name": "r²SCAN", "program": "dft", "known_error": "In our tests on 21 metals, its reflectance near 633 nm missed the measured one by 4 percentage points in the median, but by 19 to 28 in copper, TiN and AuAl₂, and in an earlier test by 38 in VN."}, "notes": ["The spectrum is that of independent particles, without local fields or spin–orbit coupling. The free electrons' damping isn't calculated, but taken as 0.1 eV. The transitions between bands are smeared by 0.1 eV, and their lifetimes, which would smooth peaks and dips, are left out.", "A reflectance is a flat surface's at normal incidence, and the colour is that of its mirror reflection in daylight. They and ε are means over polarisations. The film is free-standing and has that mean ε, and the sunlight is AM1.5G. The sphere is far smaller than the wavelength, and a value for a range is a mean over photon energy. The dip is the lowest clear local minimum from 390 to 750 nm, and its place is only rough.", "The lowest plasmon is taken as the first energy at which ε₁ rises through zero with an ε₂ under 2, or under 5 if that zero is sharp. The strongest peak of energy loss can lie far higher. Over 8 eV ε₁ often grazes zero, so the plasmon can be many eV wide, and another zero could have counted. Its energy hasn't been tested against measurement."], "structure": {"cell": {"a": 4.169, "b": 5.902, "c": 12.537}, "sites": [["Pd", "2a", 0, 0, 0], ["Zn", "4i", 0, 0, 0.3325], ["Al", "4h", 0, 0.2525, 0.5], ["Al", "8l", 0, 0.248, 0.1645]], "relaxed_in": "r²SCAN", "starting_structure": "a guess, made by putting other elements into another crystal's structure, and relaxing or resizing it with learned potentials"}, "values": {"unscreened_plasma_energy_of_free_electrons_eV": 6.27, "least_unscreened_plasma_energy_over_polarisations_eV": 5.75, "polarisation_of_plasmon_and_onset": "along a", "lowest_plasmon_eV": 15.14, "interband_onset_eV": null, "reflectance_percent": {"450 nm": 70, "550 nm": 54, "633 nm": 43, "650 nm": 42}, "permittivity_at_633_nm": {"ε1": 11, "ε2": 15}, "dip_in_reflectance": {"wavelength_nm": 720, "reflectance_percent": 39}, "interband_ε2": {"0.5 eV": 55, "0.75 eV": 34, "1 eV": 15, "1.25 eV": 10, "1.5 eV": 9.5, "2 eV": 15, "3 eV": 25, "5 eV": 4.8}, "colour_CIELAB": {"L*": 78, "a*": -4, "b*": -14, "C*": 15}, "sunlight_absorbed_by_an_opaque_piece_percent": 36, "daylight_through_a_10_nm_film_percent": 17, "width_of_hyperbolic_range_eV": 0.0, "absorption_of_a_small_sphere_in_water_um2_per_um3": {"400 to 700 nm": 7.3, "700 to 1350 nm": 8.1}, "mean_interband_ε2_from_800_to_2500_nm": 22}, "ground_state": {"method": "r²SCAN", "program": "dft", "energy_above_hull_meV_per_atom": 0, "magnetic_order": "none"}, "notes_on_the_results": {"notes": ["The free electrons' plasma energy is 6.27 eV (6.5 along a, 5.7 along b and 6.5 along c). The plasmon is given for light polarised along a, where the crystal conducts best. That polarisation's ε₁ first rises through zero at 1.58 eV, but with an ε₂ of 14 that is too damped to count as a plasmon. The lowest zero that is sharp, or has little loss, is the plasmon at 15.14 eV.", "Up to 8 eV, the mean ε₂ of the transitions between bands has a local peak of 46 at 2.5 eV. For light polarised along a, the ε₂ of the transitions between bands is already over 1 at 0.3 eV, the lowest energy that is looked at, so no onset is given. A clear window, in which it stays under 1 just above the plasmon, is looked for only where the plasmon lies under 5 eV.", "At 633 nm, depending on the polarisation, it reflects 48% along a, 40% along b and 41% along c, a contrast of 7 points by the unrounded values.", "Between 0.5 and 5 eV, a small sphere of it in water absorbs with its most prominent peak at 1.54 eV, where its cross-section for each volume is 16 μm² per μm³ and ε is −3.3 + 8.9i for the polarisation that absorbs most. By 5 eV that cross-section has risen further, to 72. The sphere's plasmon needs ε₁ near −3.5 and a small ε₂.", "From 2.48 eV to 2.59 eV, ε₁ is negative for one polarisation and positive for another. But to count as hyperbolic it has to be larger in size than ε₂ in both, and no such range is 0.05 eV wide. Within that stretch it comes nearest at 2.54 eV, where ε is −5.9 + 42i along a, 0.66 + 47i along b and 7.5 + 49i along c."]}, "run_times": {"this_property": ["r²SCAN single point with independent-particle optics (9 atoms, 432 k-points, 82 bands, k·p interpolation between the k-points): 1.8 min on 4 vCPUs (AMD EPYC)."]}}